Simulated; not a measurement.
{"formula": "PaPuSe4", "space_group": "P4/mmm", "property": "plasma frequency and Fermi velocity", "method": {"name": "r²SCAN+rVV10", "program": "The DFT code and BoltzTraP2 26.3.1", "known_error": "In our tests on 28 metals, its plasma frequencies missed the measured ones by 13% in the median and were mostly too high, most of all in the magnets Fe and FeSn, at 1.7 and 2.6 times the measured."}, "notes": ["BoltzTraP2 interpolated the bands from 565 irreducible k-points. The sums over the Fermi surface are at 300 K, without spin–orbit coupling, averaged over magnetic domains. The plasma frequency is Drude's, unscreened. All electrons are taken to have one mean free path λ, which isn't calculated. Correlations that make electrons heavier are left out.", "In reality an actinide's 5f bands are much changed by spin–orbit coupling and by correlation, which are left out, so these figures are only a rough guide wherever those bands reach the Fermi level.", "These are the figures of the magnetic order that is given, and can change much with that order.", "The remaining notes are on the crystal's structure and ground state.", "Few compounds of Pa have been made, so a missing competing phase is likelier than usual.", "A partly filled 5f shell has several states in r²SCAN, and a calculation can end in one that is up to 0.1 eV per atom above the lowest, with another gap and another ranking of the magnetic orders.", "r²SCAN puts the filled 5f levels of protactinium and plutonium too high and the empty ones too low, which can close a gap, and then makes its magnetic order unreliable.", "r²SCAN+rVV10 can give a metal moments that are too large, or that the real one lacks, and can choose the wrong order."], "caution": "Some of these results are doubtful; see the notes after them.", "structure": {"cell": {"a": 4.803, "c": 6.836}, "sites": [["Pa", "1a", 0, 0, 0], ["Pu", "1d", 0.5, 0.5, 0.5], ["Se", "4i", 0, 0.5, 0.2418]], "relaxed_in": "r²SCAN+rVV10", "starting_structure": "a calculated one from the Alexandria database"}, "values": {"plasma_frequency_eV": 0.47, "rms_fermi_velocity_1e5_m_per_s": 1.46, "resistivity_times_mean_free_path_1e-16_ohm_m2": 394, "lowest_plasma_frequency_eV": 0.46, "highest_plasma_frequency_eV": 0.47, "resistivity_times_mean_free_path_along_best_axis_1e-16_ohm_m2": 389, "resistivity_times_mean_free_path_along_worst_axis_1e-16_ohm_m2": 405, "spin_polarisation_of_current_percent": 100}, "ground_state": {"method": "r²SCAN+rVV10", "program": "dft", "energy_above_hull_meV_per_atom": 14, "magnetic_order": "ferromagnetic"}, "notes_on_the_results": {"notes": ["The plasma frequency is 0.47 eV in the ab plane and 0.46 along c, with a root mean square of 0.47.", "The resistivity times λ is 389 × 10⁻¹⁶ Ω m² in the ab plane and 405 along c, with a harmonic mean of 394.", "The mean plasma frequency is 0.47 eV for the majority spin and 0.00 eV for the minority spin, which add in squares. In these sums the two spins have 0.10 and 0.00 states per eV and atom. With one relaxation time, the current's spin polarisation is 100%, in favour of the majority spin.", "In this method it has few carriers, whose number rests on a slight overlap of the bands, so these figures are only rough.", "The remaining notes are on the crystal's structure and ground state.", "The ground state's moments on plutonium are the spins alone, without the orbital moments that spin–orbit coupling brings. The real moments on plutonium, and their order, may be quite different, or they may vanish.", "A distortion to a lower symmetry strains the crystal by up to 0.4%, which is averaged out in the structure that is given.", "Spin–orbit coupling takes the ground state's density of states at the Fermi level from 0.11 to 0.36 per eV per atom."]}, "run_times": {"this_property": ["r²SCAN+rVV10 single point with band energies, 5 runs (6 atoms, 560 k-points, spin-polarised): from 28 s (bands at 96 k-points) to 1.7 min (bands at 320 k-points) on 16 vCPUs, summing to 6.0 min.", "BoltzTraP2, band interpolation and Boltzmann transport, 3 runs (6 atoms, 9 bands): from 3 s (96 irreducible k-points) to 7 s (565 irreducible k-points) on 4 vCPUs (AMD EPYC), summing to 14 s.", "Together these used 97 vCPU-minutes."]}}